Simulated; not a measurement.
{"series": "Ions by the loss of OiPr from Zr(OiPr)ₙ, in the gas", "what_changes": "the number of OiPr ligands, n", "about": "These values are gathered from the members' own records, and the series may have further members that aren't given here. A pair of members is compared in the methods that have both. The methods disagree on it if two put it in opposite orders, each by more than any stated margin, and it's otherwise too close to tell if one is within that margin. Signs are counted likewise. A percentage is null where the mean size is within the margin. Agreement between methods doesn't show that they're right.", "quantities": [{"quantity": "the threshold at 0 K of dissociative attachment, with the electron on what is lost, in eV", "methods_and_checks": ["A threshold is the least energy that an electron has to bring for the parts at rest, with no barrier or resonance calculated, and a negative one means that the step gives out energy. Single points in PySCF, in a triple-zeta basis with diffuse functions (quadruple zeta for CCSD(T)), on ωB97X-D3(BJ) structures, with a shared spin–orbit shift and, unless the value is vertical, zero-point energy. A member may never have been made. Each ion has the lowest form that any start reached. Other isomers weren't searched for, and may lie lower. Thresholds of attachment aren't checked against measurements."], "members": [{"member": "e⁻ + Zr(OiPr) → Zr + OiPr⁻", "note": "In the reference determinant of B2GP-PLYP-D3(BJ), Zr(OiPr) is a mixture of spins (⟨S²⟩ is 0.95, against 0.75 for a pure doublet), which makes B2GP-PLYP-D3(BJ) less sure. One determinant may give only part of the spin–orbit lowering of the free Zr, so thresholds that produce it may be too high.", "ωB97M-V": 3.11, "PBE0-D3(BJ)": 3.19, "r²SCAN-D4": 3.13, "B2GP-PLYP-D3(BJ)": 3.18, "CCSD(T)": 3.24}, {"member": "e⁻ + Zr(OiPr)2 → Zr(OiPr) + OiPr⁻", "note": "The methods disagree on the spin of Zr(OiPr)2: the triplet is lower in r²SCAN-D4, by up to 0.02 eV. The relaxed Zr(OiPr)2 is taken as the singlet in every method. In ωB97M-V, Zr(OiPr)2 is a mixture of spins (⟨S²⟩ is 0.46, against 0.00 for a pure singlet), and no energy is corrected for that. Its own record has more doubts.", "ωB97M-V": 3.22, "PBE0-D3(BJ)": 3.34, "r²SCAN-D4": 3.28, "B2GP-PLYP-D3(BJ)": 3.29}, {"member": "e⁻ + Zr(OiPr)3 → Zr(OiPr)2 + OiPr⁻", "note": "The methods disagree on the spin of Zr(OiPr)2: the triplet is lower in r²SCAN-D4, by up to 0.02 eV. The relaxed Zr(OiPr)2 is taken as the singlet in every method. In ωB97M-V, Zr(OiPr)2 is a mixture of spins (⟨S²⟩ is 0.46, against 0.00 for a pure singlet), and no energy is corrected for that.", "ωB97M-V": 3.46, "PBE0-D3(BJ)": 3.5, "r²SCAN-D4": 3.46, "B2GP-PLYP-D3(BJ)": 3.62}, {"member": "e⁻ + Zr(OiPr)4 → Zr(OiPr)3 + OiPr⁻", "ωB97M-V": 3.22, "PBE0-D3(BJ)": 3.15, "r²SCAN-D4": 3.04, "B2GP-PLYP-D3(BJ)": 3.28}], "agreement": {"margin": 0.05, "all methods": {"on_each_member's_sign": {"agree": 4, "disagree": 0}, "on_each_pair's_order": {"agree": 4, "disagree": 1, "too_close_to_tell": 1}}, "PBE0-D3(BJ) against ωB97M-V": {"on_each_member's_sign": {"agree": 4, "disagree": 0}, "on_each_pair's_order": {"agree": 4, "disagree": 0, "too_close_to_tell": 2}, "mean_difference": 0.0425, "mean_absolute_difference_as_percent_of_the_mean_size": 2.4, "mean_absolute_difference_in_changes_between_members_as_percent_of_their_mean_size": 58.1}, "r²SCAN-D4 against ωB97M-V": {"on_each_member's_sign": {"agree": 4, "disagree": 0}, "on_each_pair's_order": {"agree": 4, "disagree": 1, "too_close_to_tell": 1}, "mean_difference": -0.025, "mean_absolute_difference_as_percent_of_the_mean_size": 2.0, "mean_absolute_difference_in_changes_between_members_as_percent_of_their_mean_size": 70.5}, "B2GP-PLYP-D3(BJ) against ωB97M-V": {"on_each_member's_sign": {"agree": 4, "disagree": 0}, "on_each_pair's_order": {"agree": 5, "disagree": 0, "too_close_to_tell": 1}, "mean_difference": 0.09, "mean_absolute_difference_as_percent_of_the_mean_size": 2.8, "mean_absolute_difference_in_changes_between_members_as_percent_of_their_mean_size": 28.6}}}, {"quantity": "the threshold at 0 K of dissociative ionisation, in eV", "methods_and_checks": ["A threshold is the least energy that an electron has to bring for the parts at rest, with no barrier or resonance calculated, and a negative one means that the step gives out energy. Single points in PySCF, in a triple-zeta basis with diffuse functions (quadruple zeta for CCSD(T)), on ωB97X-D3(BJ) structures, with a shared spin–orbit shift and, unless the value is vertical, zero-point energy. A member may never have been made. Each ion has the lowest form that any start reached. Other isomers weren't searched for, and may lie lower. The check that follows covers only the members that are marked as within it. On 16 measured thresholds of dissociative ionisation (of halomethanes, three hydrides and three carbonyls), ωB97M-V is off by a mean of 0.25 eV (2.1%), which passes the limit of 3% that was set beforehand, as do its trends."], "members": [{"member": "e⁻ + Zr(OiPr) → Zr⁺ + OiPr + 2 e⁻", "note": "In the reference determinant of B2GP-PLYP-D3(BJ), Zr(OiPr) is a mixture of spins (⟨S²⟩ is 0.95, against 0.75 for a pure doublet), which makes B2GP-PLYP-D3(BJ) less sure. One determinant may give only part of the spin–orbit lowering of the free Zr⁺, so thresholds that produce it may be too high.", "ωB97M-V": 11.4, "PBE0-D3(BJ)": 11.14, "r²SCAN-D4": 11.16, "B2GP-PLYP-D3(BJ)": 11.47, "CCSD(T)": 11.69}, {"member": "e⁻ + Zr(OiPr)2 → Zr(OiPr)⁺ + OiPr + 2 e⁻", "note": "The methods disagree on the spin of Zr(OiPr)2: the triplet is lower in r²SCAN-D4, by up to 0.02 eV. The relaxed Zr(OiPr)2 is taken as the singlet in every method. In ωB97M-V, Zr(OiPr)2 is a mixture of spins (⟨S²⟩ is 0.46, against 0.00 for a pure singlet), and no energy is corrected for that.", "ωB97M-V": 10.84, "PBE0-D3(BJ)": 10.61, "r²SCAN-D4": 10.56, "B2GP-PLYP-D3(BJ)": 10.83}, {"member": "e⁻ + Zr(OiPr)3 → Zr(OiPr)2⁺ + OiPr + 2 e⁻", "ωB97M-V": 10.77, "PBE0-D3(BJ)": 10.59, "r²SCAN-D4": 10.56, "B2GP-PLYP-D3(BJ)": 10.83}, {"member": "e⁻ + Zr(OiPr)4 → Zr(OiPr)3⁺ + OiPr + 2 e⁻", "ωB97M-V": 10.56, "PBE0-D3(BJ)": 10.36, "r²SCAN-D4": 10.3, "B2GP-PLYP-D3(BJ)": 10.6}], "agreement": {"margin": 0.05, "all methods": {"on_each_member's_sign": {"agree": 4, "disagree": 0}, "on_each_pair's_order": {"agree": 5, "disagree": 0, "too_close_to_tell": 1}}, "PBE0-D3(BJ) against ωB97M-V": {"on_each_member's_sign": {"agree": 4, "disagree": 0}, "on_each_pair's_order": {"agree": 5, "disagree": 0, "too_close_to_tell": 1}, "mean_difference": -0.218, "mean_absolute_difference_as_percent_of_the_mean_size": 2.0, "mean_absolute_difference_in_changes_between_members_as_percent_of_their_mean_size": 10.4}, "r²SCAN-D4 against ωB97M-V": {"on_each_member's_sign": {"agree": 4, "disagree": 0}, "on_each_pair's_order": {"agree": 5, "disagree": 0, "too_close_to_tell": 1}, "mean_difference": -0.247, "mean_absolute_difference_as_percent_of_the_mean_size": 2.3, "mean_absolute_difference_in_changes_between_members_as_percent_of_their_mean_size": 8.9}, "B2GP-PLYP-D3(BJ) against ωB97M-V": {"on_each_member's_sign": {"agree": 4, "disagree": 0}, "on_each_pair's_order": {"agree": 5, "disagree": 0, "too_close_to_tell": 1}, "mean_difference": 0.04, "mean_absolute_difference_as_percent_of_the_mean_size": 0.4, "mean_absolute_difference_in_changes_between_members_as_percent_of_their_mean_size": 10.0}}}, {"quantity": "the threshold at 0 K of dissociative attachment, with the electron on what remains, in eV", "methods_and_checks": ["A threshold is the least energy that an electron has to bring for the parts at rest, with no barrier or resonance calculated, and a negative one means that the step gives out energy. Single points in PySCF, in a triple-zeta basis with diffuse functions (quadruple zeta for CCSD(T)), on ωB97X-D3(BJ) structures, with a shared spin–orbit shift and, unless the value is vertical, zero-point energy. A member may never have been made. Each ion has the lowest form that any start reached. Other isomers weren't searched for, and may lie lower. Thresholds of attachment aren't checked against measurements."], "members": [{"member": "e⁻ + Zr(OiPr) → Zr⁻ + OiPr", "note": "In the reference determinant of B2GP-PLYP-D3(BJ), Zr(OiPr) is a mixture of spins (⟨S²⟩ is 0.95, against 0.75 for a pure doublet), which makes B2GP-PLYP-D3(BJ) less sure. One determinant may give only part of the spin–orbit lowering of the free Zr⁻, so thresholds that produce it may be too high.", "ωB97M-V": 4.55, "PBE0-D3(BJ)": 4.21, "r²SCAN-D4": 4.13, "B2GP-PLYP-D3(BJ)": 4.76, "CCSD(T)": 4.75}, {"member": "e⁻ + Zr(OiPr)2 → Zr(OiPr)⁻ + OiPr", "note": "The methods disagree on the spin of Zr(OiPr)2: the triplet is lower in r²SCAN-D4, by up to 0.02 eV. The relaxed Zr(OiPr)2 is taken as the singlet in every method. In ωB97M-V, Zr(OiPr)2 is a mixture of spins (⟨S²⟩ is 0.46, against 0.00 for a pure singlet), and no energy is corrected for that. Its own record has more doubts.", "ωB97M-V": 4.61, "PBE0-D3(BJ)": 4.45, "r²SCAN-D4": 4.44, "B2GP-PLYP-D3(BJ)": 4.85}, {"member": "e⁻ + Zr(OiPr)3 → Zr(OiPr)2⁻ + OiPr", "ωB97M-V": 4.54, "PBE0-D3(BJ)": 4.57, "r²SCAN-D4": 4.58, "B2GP-PLYP-D3(BJ)": 4.74}, {"member": "e⁻ + Zr(OiPr)4 → Zr(OiPr)3⁻ + OiPr", "ωB97M-V": 4.67, "PBE0-D3(BJ)": 4.58, "r²SCAN-D4": 4.52, "B2GP-PLYP-D3(BJ)": 4.76}], "agreement": {"margin": 0.05, "all methods": {"on_each_member's_sign": {"agree": 4, "disagree": 0}, "on_each_pair's_order": {"agree": 1, "disagree": 3, "too_close_to_tell": 2}}, "PBE0-D3(BJ) against ωB97M-V": {"on_each_member's_sign": {"agree": 4, "disagree": 0}, "on_each_pair's_order": {"agree": 3, "disagree": 1, "too_close_to_tell": 2}, "mean_difference": -0.14, "mean_absolute_difference_as_percent_of_the_mean_size": 3.4, "mean_absolute_difference_in_changes_between_members_as_percent_of_their_mean_size": 262.2}, "r²SCAN-D4 against ωB97M-V": {"on_each_member's_sign": {"agree": 4, "disagree": 0}, "on_each_pair's_order": {"agree": 3, "disagree": 2, "too_close_to_tell": 1}, "mean_difference": -0.175, "mean_absolute_difference_as_percent_of_the_mean_size": 4.2, "mean_absolute_difference_in_changes_between_members_as_percent_of_their_mean_size": 311.1}, "B2GP-PLYP-D3(BJ) against ωB97M-V": {"on_each_member's_sign": {"agree": 4, "disagree": 0}, "on_each_pair's_order": {"agree": 2, "disagree": 1, "too_close_to_tell": 3}, "mean_difference": 0.185, "mean_absolute_difference_as_percent_of_the_mean_size": 4.0, "mean_absolute_difference_in_changes_between_members_as_percent_of_their_mean_size": 102.2}}}]}